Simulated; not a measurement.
{"formula": "Y5Rh2Ga", "space_group": "I4/mcm", "property": "Bader charges", "method": {"name": "r²SCAN, with Bader's analysis of the density", "program": "our DFT code", "known_error": "In our tests on over 100 crystals, our DFT code's and VASP's mean charges of an element differed by 0.01 e in the median, and by about 0.3 e at most, in perchlorates, where our DFT code's match a calculation with all the electrons."}, "notes": ["A Bader charge is not an oxidation state: in a salt it's usually smaller, and in an alloy it also counts how the atoms share the space.", "Our own script averages the atoms' charges, and gives any maximum of the density on a bond between two like atoms of a non-metal or metalloid to those atoms.", "Electrons between the atoms, as in an electride, count as an atom's unless the density has a maximum there."], "caution": "The crystal's structure or ground state is in some doubt; see the notes after the results.", "structure": {"cell": {"a": 7.646, "c": 13.385}, "sites": [["Y", "4c", 0, 0, 0], ["Y", "16l", 0.1617, 0.6617, 0.1398], ["Rh", "8h", 0.3624, 0.8624, 0], ["Ga", "4a", 0, 0, 0.25]], "relaxed_in": "r²SCAN", "starting_structure": "a calculated one from the Alexandria database"}, "values": {"mean_charges_e": {"Y": 1.39, "Rh": -2.3, "Ga": -2.31}, "mean_basin_volumes_Å3": {"Y": 18.7, "Rh": 31.3, "Ga": 38.8}, "electrons_outside_the_atoms_per_formula_unit": 0.06}, "ground_state": {"method": "r²SCAN", "program": "our DFT code", "energy_above_hull_meV_per_atom": 30, "magnetic_order": "ferromagnetic"}, "notes_on_the_results": {"notes": ["The density has maxima away from the nuclei, whose 0.06 electrons per formula unit belong to no atom.", "The remaining notes are on the crystal's structure and ground state.", "DFT often gives a metal weak moments that the real one lacks, so this one's may not be real."]}, "run_times": {"this_property": ["Our DFT code, r²SCAN single point with Bader charges (16 atoms, 245 k-points, spin-polarised): 49 s on 16 vCPUs (AMD EPYC)."]}}